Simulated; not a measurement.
{"formula": "CsTl2NbS4", "space_group": "I-42m", "property": "band gap", "method": {"name": "HSE06, without phonons or spin–orbit coupling, but for the values that name the coupling", "program": "dft", "known_error": "In our tests on 56 compounds of Tl, Pb or Bi, HSE06 without spin–orbit coupling missed the measured gap by 0.5 eV on average, and was usually too wide."}, "notes": ["The change that spin–orbit coupling makes to the gap is from HSE06 made self-consistent with it.", "In our tests on 16 gaps under 4 eV, HSE06 with the coupling was 0.2 eV narrower than measured on average, and it can be 1 eV narrower in an ionic crystal.", "Coordinates of k are in the reciprocal axes of the conventional cell."], "structure": {"cell": {"a": 7.675, "c": 8.291}, "sites": [["Cs", "2a", 0, 0, 0], ["Tl", "4c", 0, 0.5, 0], ["Nb", "2b", 0, 0, 0.5], ["S", "8i", 0.1759, 0.1759, 0.3485]], "relaxed_in": "r²SCAN+rVV10", "starting_structure": "a calculated one from the Open Quantum Materials Database"}, "values": {"band_gap_eV": 3.17, "gap_type": "direct", "valence_top_at": "zone-boundary point k = (0.5, 0.5, 0)", "conduction_bottom_at": "zone-boundary point k = (0.5, 0.5, 0)", "least_direct_gap_eV": 3.17, "band_gap_with_spin_orbit_eV": 2.98, "gap_type_with_spin_orbit": "indirect", "least_direct_gap_with_spin_orbit_eV": 3.05}, "ground_state": {"method": "r²SCAN+rVV10", "program": "dft", "energy_above_hull_meV_per_atom": 19, "band_gap_eV": 2.65, "band_gap_with_spin_orbit_eV": 2.51, "magnetic_order": "none"}, "run_times": {"this_property": ["HSE06 single point with band energies (8 atoms, 45 k-points, bands at 5 k-points): 29 s on 16 vCPUs (AMD EPYC).", "HSE06 single point with band energies (8 atoms, 16 k-points, bands at 1 k-point): 4 s on 16 vCPUs (AMD EPYC).", "HSE06+SOC single point with band energies (8 atoms, 16 k-points, bands at 1 k-point): 60 s on 16 vCPUs (Intel Xeon).", "Together these used 25 vCPU-minutes."]}}